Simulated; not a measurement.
{"formula": "Cs2Hg2GeI4", "space_group": "I4/mmm", "property": "Bader charges", "method": {"name": "r²SCAN+rVV10, with Bader's analysis of the density", "program": "our DFT code", "known_error": "In our tests on over 100 crystals, our DFT code's and VASP's mean charges of an element differed by 0.01 e in the median, and by about 0.3 e at most, in perchlorates, where our DFT code's match a calculation with all the electrons."}, "notes": ["A Bader charge is not an oxidation state: in a salt it's usually smaller, and in an alloy it also counts how the atoms share the space.", "Our own script averages the atoms' charges, and gives any maximum of the density on a bond between two like atoms of a non-metal or metalloid to those atoms.", "The values leave out spin–orbit coupling.", "The remaining notes are on the crystal's structure and ground state.", "With spin–orbit coupling a gap in r²SCAN+rVV10 is usually too narrow, so it needn't be nearer the real one than the gap without."], "caution": "The crystal's structure or ground state is in some doubt; see the notes after the results.", "structure": {"cell": {"a": 8.874, "c": 8.796}, "sites": [["Cs", "4d", 0, 0.5, 0.25], ["Hg", "4e", 0, 0, 0.3221], ["Ge", "2a", 0, 0, 0], ["I", "8h", 0.2379, 0.2379, 0]], "relaxed_in": "r²SCAN+rVV10", "starting_structure": "a calculated one from the Alexandria database"}, "values": {"mean_charges_e": {"Cs": 0.8, "Hg": 0.05, "Ge": 0.66, "I": -0.59}, "mean_basin_volumes_Å3": {"Cs": 37.1, "Hg": 34.1, "Ge": 19.4, "I": 46.1}}, "ground_state": {"method": "r²SCAN+rVV10", "program": "our DFT code", "energy_above_hull_meV_per_atom": 43, "magnetic_order": "none"}, "notes_on_the_results": {"notes": ["The remaining notes are on the crystal's structure and ground state.", "In r²SCAN+rVV10, a gap as narrow as this crystal's is often half the real one, or less."]}, "run_times": {"this_property": ["Our DFT code, r²SCAN+rVV10 single point with Bader charges (9 atoms, 5×5×5 k-mesh): 21 s on 4 vCPUs (Intel Xeon)."]}}